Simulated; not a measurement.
{"formula": "Y2NiRh", "space_group": "Amm2", "property": "electric field gradients and quadrupole couplings", "method": {"name": "r²SCAN", "program": "our DFT code", "known_error": "In our tests on 74 crystals, 83 quadrupole couplings of various elements lay typically 10% from the measured ones, and within 25% four times in five, though small ones can be far off."}, "notes": ["The gradients are for atoms at rest. Vzz is the tensor's principal value of largest size. A coupling is the size of eQVzz/h, for the isotope's tabulated quadrupole moment Q (Stone, IAEA, INDC(NDS)-0833, 2021). A site's number counts its element's sites in the structure's order.", "The gradient at Ni is less sure than the known error says. In our repeats of gradients over 0.3 × 10²¹ V/m² that passed our other checks, our DFT code's and VASP's sizes differed by over a quarter at 17 of 48 sites of Ni and 12 of 44 of Ir, against 4% of all others."], "caution": "Some of these results are doubtful; see the notes after them.", "structure": {"cell": {"a": 4.039, "b": 3.861, "c": 10.594}, "sites": [["Y", "2a", 0, 0, 0], ["Y", "2b", 0.5, 0, 0.2835], ["Ni", "2a", 0, 0, 0.7183], ["Rh", "2b", 0.5, 0, 0.5673]], "relaxed_in": "r²SCAN", "starting_structure": "a calculated one from the Alexandria database"}, "values": {"sites": {"Y1": {"Vzz_1e21_V_per_m2": -2.18, "asymmetry": 0.11}, "Y2": {"Vzz_1e21_V_per_m2": 1.64, "asymmetry": 0.76}, "Ni": {"Vzz_1e21_V_per_m2": 3.36, "asymmetry": 0.15, "Vzz_axis": "along b", "isotope": "61Ni", "quadrupole_coupling_size_MHz": 13.2, "highest_NQR_line_MHz": 6.61}, "Rh": {"Vzz_1e21_V_per_m2": 5.08, "asymmetry": 0.45}}}, "ground_state": {"method": "r²SCAN", "program": "our DFT code", "energy_above_hull_meV_per_atom": 14, "magnetic_order": "none"}, "notes_on_the_results": {"notes": ["By Löwdin's projections, Ni's d orbitals hold 8.91 electrons, and dxy + dx²−y² − (dxz + dyz)/2 − dz² is −0.03, with z along the axis of Vzz. These counts move charge from anions to cations, so they compare only between sites with like neighbours, and to about 0.03 electron. A positive imbalance makes Vzz more positive, but uneven p orbitals, which aren't counted, often outweigh it.", "At Y1, Y2 and Rh, a coarser mesh of k-points may change the gradient by up to a quarter, or by 0.04 × 10²¹ V/m² where it is small."]}, "run_times": {"this_property": ["Our DFT code, r²SCAN single point with electric field gradients, 2 runs (4 atoms): 23 s (4,860 k-points) and 55 s (12,342 k-points) on 16 vCPUs (AMD EPYC).", "Our DFT code, r²SCAN single point (4 atoms, 2,646 k-points): 58 s on 4 vCPUs (AMD EPYC).", "Together these used 25 vCPU-minutes."]}}